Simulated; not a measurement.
{"formula": "CaNpF6", "space_group": "Fm-3m", "property": "magnetic ground state among collinear orders", "method": {"name": "r²SCAN", "program": "dft", "known_error": "On compounds of Ce, Yb and the actinides in our tests, it told rightly whether a magnet has a net moment or is an antiferromagnet in 29 of 41, and gave moments to 30 of 43 that have no magnetic order."}, "notes": ["The moments are spins alone, and a site's is that within a sphere whose radius is about 0.4 of its atom's shortest bond.", "The values with spin–orbit coupling rest on a further run, with no atom moved and the spins started along c. All the others leave it out. A small change in an actinide's spin doesn't show that the coupling matters little.", "A partly filled 5f shell has several states in r²SCAN, and a calculation can end in one that is up to 0.1 eV per atom above the lowest, with another gap and another ranking of the magnetic orders.", "The moments on neptunium are the spins alone, without the orbital moment, which opposes the spin and is usually as large or larger. The real moments on neptunium, and their order, may be quite different, or they may vanish.", "r²SCAN puts the filled 5f levels of neptunium too high and the empty ones too low, so the real gap may be much wider than r²SCAN's, as it was by 1.5 to 2 eV in our tests of three dioxides.", "With spin–orbit coupling a gap in r²SCAN is usually too narrow, so it needn't be nearer the real one than the gap without."], "caution": "Some of these results are doubtful; see the notes after them.", "structure": {"cell": {"a": 8.844}, "sites": [["Ca", "4a", 0, 0, 0], ["Np", "4b", 0.5, 0.5, 0.5], ["F", "24e", 0.2546, 0, 0]], "relaxed_in": "r²SCAN", "starting_structure": "a calculated one from the Open Quantum Materials Database"}, "values": {"magnetic_order": "ferromagnetic", "kind_of_order_is_decided_in_this_method": false, "net_moment_μB_per_formula_unit": 3.0, "magnetisation_T": 0.2, "site_moments_μB": {"Np": 2.57}, "with_spin_orbit": {"sizes_of_spin_moments_μB": {"Np": 2.45}, "net_spin_moment_μB_per_formula_unit": 2.88}, "without_it_on_the_same_k_points": {"sizes_of_spin_moments_μB": {"Np": 2.57}, "net_spin_moment_μB_per_formula_unit": 3.0}}, "ground_state": {"method": "r²SCAN", "program": "dft", "energy_above_hull_meV_per_atom": 72}, "notes_on_the_results": {"notes": ["By their coarse meshes of k-points, the list's energies can be several meV off.", "The crystal lies 72 meV per atom above another structure of this formula, one from our own calculations in space group Pmn2_1.", "The magnetic order is undecided, since the lowest states are too close to rank with confidence. One of them has opposed spins and no net moment, and the values are for another.", "This is the lowest state found from five collinear starts. The list's distances and energies, per Np, are from rougher runs with fewer k-points, on the structure relaxed from parallel spins. With the full k-points, and relaxed only where that promised a gain, the best other state lies within 0.1 meV per Np of it. The list leaves out the state without moments, which lies at +2658. In the list, the state at +469 is a metal."]}}